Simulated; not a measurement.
{"property": "hyperfine couplings of a paramagnetic defect, as ESR and ENDOR would see them", "host": "silicon", "formula": "Si", "defect": "an interstitial Rh", "symbol": "Rh_i", "charge": 1, "spin_S": "1", "method": "Every coupling is calculated by DFT, and not measured, in the plane-wave PAW program VASP 6.6.1 (a patched build), with the tensors as in Szász, Hornos, Marsman and Gali (Phys. Rev. B 88, 075202). Each is under its method's name: the screened hybrid HSE06; DD-PBE0, an unscreened hybrid with a share of 1/ε∞ = 0.089 of exact exchange (with ε∞ from HSE06 in our DFT code); the meta-GGA r²SCAN; or the GGA PBEsol. With less exact exchange a trapped carrier tends to spread further. The cell has 216 sites, on r²SCAN's lattice from our DFT code, with the Γ point alone, a cutoff of 400 eV and the PAW files Rh_sv_GW and Si_GW. The starting structure and the spin came from an earlier search over sites, shapes and spins, in r²SCAN and HSE06 in our DFT code. HSE06 relaxed it at that spin, aiming at forces under 0.05 eV/Å. Each method was then made self-consistent at that one structure and spin, from HSE06's orbitals. To show the one k-point's error, which is probably smaller in the hybrids, PBEsol was also run on a 2×2×2 Monkhorst–Pack mesh. The contact term includes VASP's perturbative term for the core's polarisation at Rh, which VASP finds with a GGA's potential in every method. It leaves out the frozen core's polarisation at Si. No zero-field splitting is given, since this method can't give one for spins on heavier atoms or on separate anions. The calculation is scalar-relativistic, with no spin–orbit coupling, and so has no g shift and no orbital term. It has no vibrations either. Nuclear spins, moments and abundances are from EasySpin's table, after Stone (IAEA INDC(NDS)-0658 and 0650).", "lab_check": "For transition-metal guests' own nuclei, the method missed its check against 28 measured couplings: HSE06's median error in a coupling's size was 39%, with 8 within 30%. DD-PBE0's was 39%, r²SCAN's 51% and PBEsol's 48%. Even the 16 d³ and d⁵ ions of V to Fe, which have little orbital moment, were all too small in size in HSE06, by 30 to 57%. The 5 d⁷ and d⁸ ions of Co, Ni and Cu, whose orbital term is left out, were all too large, by 15 to 216%. For nuclei other than transition-metal guests' own, the method passed its check against 73 measured couplings of 45 centres: HSE06's median error in a coupling's size was 7%, with 65 within 30%. DD-PBE0's was 7%, r²SCAN's 10% and PBEsol's 19%. HSE06's median error in 16 measured quadrupole couplings' sizes was 8%, and 58 of 71 centres had the point group of their source's model. Signs weren't checked, and many of the measured values were read from abstracts or from others' tables. Another 8 measured centres have no finished calculation.", "known_error": "In tests in HSE06 on a few centres, the largest coupling of the atom with the most spin changed by up to 7% in a cell twice as large (5 centres, in SiC, AlN, Si₃N₄ and HfO₂), by up to 3% with a higher cutoff and finer grids (9 centres), and by under 1% when relaxed further (10). In the first two of those tests, weaker couplings changed by up to 11% and 6%. All of those were at the Γ point. For five more centres in smaller cells of InGaZnO₄, In₂O₃ and ZnO, three of them at a mean-value point, the higher cutoff and finer grids changed none by over 4%. In narrower gaps the spin reaches further, and the errors are larger: for Se⁺ in Si, in PBEsol, 512 sites on a mesh changed the nearest Si's coupling by about 20%, and a weaker one by over a factor of two. Each PAW file was tested on a few small radicals or free ions, against all-electron X2C in PySCF in the same functional, with the coupling's operator by our own code. Each isotope below has VASP's error in a for the worst test with s-like spin, and for the worst with pure p or d spin, whose a comes from polarisation alone, where there was such a test. Those errors are percentages of the all-electron HSE06 value, and a positive one lies on the side away from zero. With p or d spin, much of r²SCAN's and PBEsol's difference from HSE06 in a is this error in the core's treatment, so b and the atoms' spins compare the functionals more fairly. The field gradients weren't tested in that way. Quadrupole couplings of B, Zn, Ga, Ge and In may be somewhat off. Searching 47 defects again, with three times the random moves, found a state that was over 0.1 eV lower at 5 of their 154 stable charges (3%), all in oxides.", "definitions": "Couplings are for H = S·A·I, with the state's whole spin S, and include the sign of the isotope's magnetic moment. The isotropic part a is the contact term. The axial part b is half of the dipolar principal value of largest size, so an axial tensor has a + 2b along its axis and a − b across it. At g = 2, 28.0 MHz splits a line by 1 mT. Vzz is the electric field gradient's principal value of largest size, and η is |Vxx − Vyy|/|Vzz|. In the methods other than HSE06, b and Vzz are from the principal values whose axes lie nearest to HSE06's. An atom's spin is the net spin, in electrons, of all the space that is nearer to it than to any other atom, so a vacancy's is shared among its neighbours. The parts by angular momentum are those within its PAW sphere, which misses much of a diffuse orbital and can take in some of a neighbour's. Places are in Å from the defect's middle. They and the axes are in the Cartesian frame of the primitive cell below. A small v is a vacancy.", "notes": ["Another state, with S = 0, was relaxed too, and in HSE06 lies 0.14 eV above this one.", "In PBEsol a level is partly filled, or a filled one lies above an empty one, so there the state isn't a gapped ground state at this spin.", "Spin lies in the d shell of Rh. Except in high-spin d⁵ and octahedral d³, the missing orbital term can change its couplings by up to a factor of three, or even their sign."], "structure_in_HSE06": {"in_words": "One Rh lies between the sites, with 10 Si at 2.45 to 2.75 Å.", "atoms_as_element_x_y_z_spin": ["Rh 0.00 0.00 0.00 0.85", "Si 1.40 1.40 -1.43 0.11", "Si 1.40 -1.44 1.41 0.11", "Si -1.44 1.40 1.41 0.11", "Si -1.44 -1.44 -1.43 0.11", "Si -0.02 2.71 -0.01 0.02", "Si 2.72 -0.02 -0.01 0.02", "Si -0.02 -0.02 2.72 0.02", "Si -0.02 -0.02 -2.74 0.02", "Si -2.75 -0.02 -0.01 0.02", "Si -0.02 -2.75 -0.01 0.02"]}, "spin_on_all_atoms_by_element": {"HSE06": {"Rh": 0.85, "Si": 1.15}, "DD-PBE0": {"Rh": 0.67, "Si": 1.33}, "r²SCAN": {"Rh": 0.69, "Si": 1.31}, "PBEsol": {"Rh": 0.39, "Si": 1.61}, "PBEsol on the mesh": {"Rh": 0.5, "Si": 1.5}}, "isotopes": {"¹⁰³Rh": {"I": "1/2", "γ/2π_MHz/T": -1.348, "natural_abundance_percent": 100.0, "tests_on_radicals": {"with pure d spin": {"all_electron_a_in_HSE06_MHz": 95.3, "VASP's_error_percent": {"HSE06": 2, "r²SCAN": 7, "PBEsol": 1}}}}, "²⁹Si": {"I": "1/2", "γ/2π_MHz/T": -8.465, "natural_abundance_percent": 4.6832, "tests_on_radicals": {"with s-like spin": {"all_electron_a_in_HSE06_MHz": -416, "VASP's_error_percent": {"HSE06": 1, "r²SCAN": -5, "PBEsol": 2}}, "with pure p spin": {"all_electron_a_in_HSE06_MHz": -145, "VASP's_error_percent": {"HSE06": 3, "r²SCAN": -15, "PBEsol": 8}}, "VASP's_error_in_b_in_HSE06_percent": -1}}}, "about_the_shells": "No symmetry was imposed on the runs. The approximate point group has those of the crystal's operations that keep the nearby atoms within 0.07 Å (0.2 Å in a flexible network, if its bonds match), and the main spins and their couplings within 15%, in HSE06 or on a mesh if one was run. Spins and tensors are averaged over it, since the supercell and its k-point often have less symmetry than the defect. Where they split like nuclei by more than that, the group found is too low. A shell is the nuclei of one element that lie about as far from the defect's middle and whose principal values match within about 5% of the largest, by symmetry or by chance. Its values are their mean, and its place, neighbours and axis are those of one of them. Only the defect's own atoms, those with the most spin and the most strongly coupled are given, and none that lies nearly as close to the defect's image in the next cell. The values are for one frozen structure, whose spin can be gathered on fewer atoms than ESR finds. A real centre that hops or tunnels between like distortions shows their average, and one on another of the host's sites may differ.", "approximate_point_group": "Td", "shells": [{"nucleus": "¹⁰³Rh", "count": 1, "role": "the defect's own and the one with the most spin in HSE06", "place_Å": "0.00 0.00 0.00", "neighbours": "10 Si at 2.45 to 2.75 Å", "spin_on_each_atom": {"HSE06": 0.852, "DD-PBE0": 0.669, "r²SCAN": 0.693, "PBEsol": 0.385, "PBEsol on the mesh": 0.504}, "spin_in_its_sphere_in_HSE06": {"s": 0.002, "p": -0.003, "d": 0.851}, "isotropic_a_MHz": {"HSE06": 30.8, "DD-PBE0": 20.3, "r²SCAN": 29.9, "PBEsol": 8.61, "PBEsol on the mesh": 10.7}, "core's_part_of_a_in_HSE06_MHz": 8.67, "axial_b_MHz": {"HSE06": 0.0, "DD-PBE0": 0.0, "r²SCAN": 0.0, "PBEsol": 0.0, "PBEsol on the mesh": 0.0}, "principal_values_in_HSE06_MHz": [30.8, 30.8, 30.8]}, {"nucleus": "²⁹Si", "count": 4, "place_Å": "-1.44 -1.44 -1.43", "from_the_nearest_atom_with_the_most_spin_Å": 2.48, "neighbours": "4 Si at 2.33 to 2.40 Å and 1 Rh at 2.48 Å", "spin_on_each_atom": {"HSE06": 0.105, "DD-PBE0": 0.103, "r²SCAN": 0.11, "PBEsol": 0.071, "PBEsol on the mesh": 0.082}, "spin_in_its_sphere_in_HSE06": {"s": 0.003, "p": 0.05, "d": -0.002}, "isotropic_a_MHz": {"HSE06": -9.03, "DD-PBE0": -6.67, "r²SCAN": -17.3, "PBEsol": -4.58, "PBEsol on the mesh": -5.45}, "axial_b_MHz": {"HSE06": 4.0, "DD-PBE0": 3.85, "r²SCAN": 4.05, "PBEsol": 2.43, "PBEsol on the mesh": 3.0}, "principal_values_in_HSE06_MHz": [-13.0, -13.0, -1.02], "axis_of_b_in_HSE06": "0.58 0.58 0.58"}, {"nucleus": "²⁹Si", "count": 12, "place_Å": "-4.10 -1.39 1.36", "from_the_nearest_atom_with_the_most_spin_Å": 4.54, "neighbours": "4 Si at 2.35 to 2.36 Å", "spin_on_each_atom": {"HSE06": 0.021, "DD-PBE0": 0.021, "r²SCAN": 0.021, "PBEsol": 0.017, "PBEsol on the mesh": 0.019}, "spin_in_its_sphere_in_HSE06": {"s": 0.002, "p": 0.009, "d": 0.001}, "isotropic_a_MHz": {"HSE06": -6.8, "DD-PBE0": -5.99, "r²SCAN": -7.29, "PBEsol": -4.37, "PBEsol on the mesh": -6.33}, "axial_b_MHz": {"HSE06": -1.48, "DD-PBE0": -1.51, "r²SCAN": -1.5, "PBEsol": -0.94, "PBEsol on the mesh": -1.18}, "principal_values_in_HSE06_MHz": [-9.77, -5.48, -5.16], "axis_of_b_in_HSE06": "0.76 0.46 -0.46"}, {"nucleus": "²⁹Si", "count": 6, "caution": "Some of these results are doubtful; see the notes after them.", "place_Å": "-2.75 -0.02 -0.01", "from_the_nearest_atom_with_the_most_spin_Å": 2.75, "neighbours": "4 Si at 2.36 to 2.40 Å and 1 Rh at 2.75 Å", "spin_on_each_atom": {"HSE06": 0.024, "DD-PBE0": 0.031, "r²SCAN": 0.023, "PBEsol": 0.028, "PBEsol on the mesh": 0.031}, "spin_in_its_sphere_in_HSE06": {"s": 0.001, "p": 0.004, "d": 0.005}, "isotropic_a_MHz": {"HSE06": -4.47, "DD-PBE0": -2.52, "r²SCAN": -3.47, "PBEsol": -2.0, "PBEsol on the mesh": -4.38}, "axial_b_MHz": {"HSE06": -2.32, "DD-PBE0": -2.42, "r²SCAN": -2.4, "PBEsol": -1.39, "PBEsol on the mesh": -1.86}, "principal_values_in_HSE06_MHz": [-9.1, -2.53, -1.77], "axis_of_b_in_HSE06": "1.00 0.00 0.00", "notes_on_the_results": {"caution": ["Between the one k-point and the mesh, PBEsol differs by over a third in this shell's largest hyperfine coupling, so every method is rough there."]}}, {"nucleus": "²⁹Si", "count": 4, "place_Å": "-2.78 -2.78 -2.77", "from_the_nearest_atom_with_the_most_spin_Å": 4.82, "neighbours": "4 Si at 2.33 to 2.35 Å", "spin_on_each_atom": {"HSE06": 0.0, "DD-PBE0": 0.002, "r²SCAN": 0.001, "PBEsol": 0.007, "PBEsol on the mesh": 0.006}, "spin_in_its_sphere_in_HSE06": {"s": -0.001, "p": -0.002, "d": 0.001}, "isotropic_a_MHz": {"HSE06": 3.48, "DD-PBE0": 2.95, "r²SCAN": 2.83, "PBEsol": 1.72, "PBEsol on the mesh": 1.98}, "axial_b_MHz": {"HSE06": 0.23, "DD-PBE0": 0.23, "r²SCAN": 0.26, "PBEsol": 0.06, "PBEsol on the mesh": 0.26}, "principal_values_in_HSE06_MHz": [3.94, 3.25, 3.25], "axis_of_b_in_HSE06": "0.58 0.58 0.58"}, {"nucleus": "²⁹Si", "count": 12, "place_Å": "-1.38 4.08 4.09", "from_the_nearest_atom_with_the_most_spin_Å": 5.93, "neighbours": "4 Si at 2.35 Å", "spin_on_each_atom": {"HSE06": 0.004, "DD-PBE0": 0.005, "r²SCAN": 0.006, "PBEsol": 0.007, "PBEsol on the mesh": 0.006}, "spin_in_its_sphere_in_HSE06": {"p": 0.002}, "isotropic_a_MHz": {"HSE06": -0.82, "DD-PBE0": -0.95, "r²SCAN": -1.37, "PBEsol": -0.89, "PBEsol on the mesh": -1.04}, "axial_b_MHz": {"HSE06": -0.37, "DD-PBE0": -0.43, "r²SCAN": -0.47, "PBEsol": -0.32, "PBEsol on the mesh": -0.4}, "principal_values_in_HSE06_MHz": [-1.55, -0.47, -0.42], "axis_of_b_in_HSE06": "0.48 0.62 0.62"}, {"nucleus": "²⁹Si", "count": 24, "place_Å": "5.43 -2.74 -0.01", "from_the_nearest_atom_with_the_most_spin_Å": 6.08, "neighbours": "4 Si at 2.36 Å", "spin_on_each_atom": {"HSE06": 0.005, "DD-PBE0": 0.006, "r²SCAN": 0.006, "PBEsol": 0.008, "PBEsol on the mesh": 0.007}, "spin_in_its_sphere_in_HSE06": {"p": 0.002}, "isotropic_a_MHz": {"HSE06": -0.54, "DD-PBE0": -0.56, "r²SCAN": -0.89, "PBEsol": -0.57, "PBEsol on the mesh": -1.22}, "axial_b_MHz": {"HSE06": -0.43, "DD-PBE0": -0.54, "r²SCAN": -0.55, "PBEsol": -0.4, "PBEsol on the mesh": -0.46}, "principal_values_in_HSE06_MHz": [-1.4, -0.14, -0.08], "axis_of_b_in_HSE06": "0.82 -0.52 0.24"}, {"nucleus": "²⁹Si", "count": 4, "place_Å": "-2.75 -2.75 2.72", "from_the_nearest_atom_with_the_most_spin_Å": 4.75, "neighbours": "4 Si at 2.35 Å", "spin_on_each_atom": {"HSE06": -0.001, "DD-PBE0": 0.0, "r²SCAN": -0.001, "PBEsol": 0.003, "PBEsol on the mesh": 0.001}, "isotropic_a_MHz": {"HSE06": 1.07, "DD-PBE0": 0.95, "r²SCAN": 0.87, "PBEsol": 0.69, "PBEsol on the mesh": 0.81}, "axial_b_MHz": {"HSE06": -0.08, "DD-PBE0": -0.03, "r²SCAN": -0.04, "PBEsol": -0.02, "PBEsol on the mesh": 0.04}, "principal_values_in_HSE06_MHz": [1.16, 1.16, 0.9], "axis_of_b_in_HSE06": "0.58 0.58 -0.58"}], "agreement_between_methods": {"about": "Each is against HSE06. The overlap is 1 − Σ|s − s′|/Σ(|s| + |s′|) over all atoms, and is 1 where their spins are the same. The counts and the mean are over the shells above that have a principal value of 5 MHz or more in HSE06, and the mean is of the changes' sizes, in the principal value whose axis lies nearest to that of HSE06's largest.", "DD-PBE0": {"overlap_of_the_atoms'_spins": 0.9, "shells_with_the_same_sign_of_a": "4 of 4", "same_strongest_shell": true, "mean_change_in_the_largest_principal_value_percent": 20}, "r²SCAN": {"overlap_of_the_atoms'_spins": 0.92, "shells_with_the_same_sign_of_a": "4 of 4", "same_strongest_shell": true, "mean_change_in_the_largest_principal_value_percent": 20}, "PBEsol": {"overlap_of_the_atoms'_spins": 0.68, "shells_with_the_same_sign_of_a": "4 of 4", "same_strongest_shell": true, "mean_change_in_the_largest_principal_value_percent": 50}}, "host_crystal": {"space_group": "Fd-3m", "primitive_cell_Å": ["0.0000 2.7221 -2.7221", "-2.7221 -2.7221 0.0000", "0.0000 2.7221 2.7221"], "supercell_matrix": [[-3, -6, -3], [-3, 0, 3], [-3, 0, -3]], "nearest_image_Å": 16.3}, "run_times": ["a rough start in PBEsol or PBEsol+U, an HSE06 relaxation, and the couplings in HSE06 and then in the three other methods, and in PBEsol on a mesh, in VASP (217 atoms): 35,015 s on 32 vCPUs (AMD EPYC).", "a rough start in PBEsol or PBEsol+U and an HSE06 relaxation of the other state, in VASP (217 atoms): 7,945 s on 32 vCPUs (AMD EPYC)."]}